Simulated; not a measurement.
{"material": "CuPd(110) on BeAl₂O₄(101) (olivine structure)", "family": "metal films on oxides and halides", "design": {"metal": "CuPd(110)", "substrate": "BeAl2O4(101)"}, "interface": "CuPd(110) on BeAl₂O₄(101) (olivine structure)", "metal_structure": "caesium chloride", "model": "A clean film on a clean face, at 0 K. It is strained to a common cell with at least six of its atoms to a layer, and never to a smaller one or a multiple of that, even where the two lattices match, so it usually meets the face at many different sites. The work of adhesion is the work to part them, or twice the metal's surface energy if that is less. The contact angle follows from it by the Young–Dupré equation.", "method": "r²SCAN+rVV10 with PAW at 450 eV, in the DFT code. The learned potential PET-MAD searched for the face's reconstruction and the film's placing, and DFT relaxed the lowest that it found, with the ceramic's lower half held and the film's outer layers rigid. There is no dipole correction. Each material's crystal and surface energy, and an insulator's band edges, were calculated once beforehand, and aren't among this design's timed runs.", "check_against_measurements": {"summary": "The work of adhesion was compared with published wetting, mostly read at second hand (Harding 1970, Ogino 1973, Li 1992, Gladkikh 2015, and others). Nearly all is of liquid drops, whose works were divided by 0.78, the median ratio of the liquids' measured tensions to the calculated surface energies. On 46 pairs, changes were 0.73 J/m² off, against 0.84 for predicting none, but changes of substrate alone were no better than predicting none, and Fe, Co and Ni on silica came out about 1 J/m² too low. So the least change is supported only for a change of metal. A single contact angle, fitted to all pairs, does better, at 0.60. Pairs that reacted in the laboratory were left out, though some are allowed here, such as Ti on MgO. The angle was not scored, and the height and the barrier are unchecked. Three pairs that were found later, on Y₂O₃ and BaTiO₃, were missed by 0.4 to 0.6 J/m², and leave those figures nearly as they are. Only 16 of the listed crystals were compared, so the rest are unchecked, as are films of Sb, Bi and compounds.", "properties": {"work of adhesion": {"bar": "missed, with an error in a change of 0.73 J/m² where at most 0.45 was allowed, and 73% of signs right where 80% were needed", "least_change_taken_as_resolved": "0.8 J/m²"}}, "failed": {"a work of adhesion's change between two substrates": "an error in a change of 0.68 J/m², against a bar of 0.45 and 0.60 for predicting no change"}}, "warnings": ["The film is perfectly ordered, and none of its elements is let gather at a face. Its contact angle is only formal."], "work_of_adhesion_J_per_m2": 1.26, "work_to_part_J_per_m2": 1.26, "work_to_part_before_sides_relax_J_per_m2": 1.78, "work_to_part_by_PET_MAD_J_per_m2": 0.87, "given_back_as_sides_relax_J_per_m2": {"film": 0.11, "ceramic": 0.41}, "contact_angle_degrees": 111, "metal_surface_energy_J_per_m2": 1.95, "ceramic_surface_energy_mean_of_both_faces_J_per_m2": 2.5, "first_layer_above_highest_ceramic_atom_angstrom": 1.44, "first_layer_to_nearest_ceramic_atom": {"Cu–Be": {"least_angstrom": 2.34, "mean_angstrom": 3.0, "film_atoms": 9, "film_atoms_near_the_least": 4, "near_means_within_angstrom": 0.35}, "Cu–O": {"least_angstrom": 2.0, "mean_angstrom": 2.51, "film_atoms": 9, "film_atoms_near_the_least": 4, "near_means_within_angstrom": 0.35}, "Cu–Al": {"least_angstrom": 2.84, "mean_angstrom": 3.27, "film_atoms": 9, "film_atoms_near_the_least": 4, "near_means_within_angstrom": 0.35}, "Pd–Be": {"least_angstrom": 2.22, "mean_angstrom": 3.04, "film_atoms": 9, "film_atoms_near_the_least": 3, "near_means_within_angstrom": 0.35}, "Pd–O": {"least_angstrom": 2.21, "mean_angstrom": 2.65, "film_atoms": 9, "film_atoms_near_the_least": 4, "near_means_within_angstrom": 0.35}, "Pd–Al": {"least_angstrom": 2.59, "mean_angstrom": 3.3, "film_atoms": 9, "film_atoms_near_the_least": 3, "near_means_within_angstrom": 0.35}}, "in_the_top_angstrom_of_a_cell_of_the_bare_face": "2 Be and 4 O", "area_angstrom2": 113.3, "film_principal_strains": [0.0636, -0.0482], "angle_as_laid_between_film_shortest_in_plane_bond_and_face_shortest_repeat_degrees": 0.0, "k_mesh": [5, 2, 1], "electron_barrier_with_HSE06_edges_eV": 4.92, "ceramic_HSE06_gap_on_its_mesh_eV": 8.39, "barrier_range_over_the_middle_atoms_eV": 0.73, "barrier_definition": "The bulk's HSE06 conduction edge, lined up on the electrostatic potential at the slab's middle atoms, less the slab's r²SCAN+rVV10 Fermi level. The range is the span of those atoms' line-ups. That span is between single sites of a thin, relaxed slab, and isn't the mean's error. In 173 test designs the innermost atoms alone moved the mean by at most about 0.25 eV.", "bulk_HSE06_and_r2SCAN_edges_seconds_on_16_CPUs": 66, "crystals": ["BeAl₂O₄ is indexed in Pnma, with a = 9.386 Å, b = 5.464 Å, c = 4.415 Å, as DFT relaxed it. It started from the Crystallography Open Database's entry 9005861, which PET-MAD relaxed first.", "CuPd is indexed in Pm-3m, with a = 2.966 Å, as DFT relaxed it. It started from the Crystallography Open Database's entry 9008813, which PET-MAD relaxed first."], "structure_relaxed_by_PET_MAD": {"cell_angstrom": [[0.0, 5.464, 0.0], [-20.745, 0.0, 0.0], [0.0, 0.0, 30.864]], "elements": ["Be", "Be", "O", "O", "O", "O", "Be", "Be", "O", "O", "O", "O", "Al", "Al", "Al", "Al", "O", "O", "O", "O", "O", "O", "O", "O", "Al", "Al", "Al", "Al", "Al", "Al", "Al", "Al", "O", "O", "O", "O", "O", "O", "O", "O", "Al", "Al", "Al", "Al", "O", "O", "O", "O", "Be", "Be", "O", "O", "O", "O", "Be", "Be", "Be", "Be", "O", "O", "O", "O", "Be", "Be", "O", "O", "O", "O", "Al", "Al", "Al", "Al", "O", "O", "O", "O", "O", "O", "O", "O", "Al", "Al", "Al", "Al", "Al", "Al", "Al", "Al", "O", "O", "O", "O", "O", "O", "O", "O", "Al", "Al", "Al", "Al", "O", "O", "O", "O", "Be", "Be", "O", "O", "O", "O", "Be", "Be", "Be", "Be", "O", "O", "O", "O", "Be", "Be", "O", "O", "O", "O", "Al", "Al", "Al", "Al", "O", "O", "O", "O", "O", "O", "O", "O", "Al", "Al", "Al", "Al", "Al", "Al", "Al", "Al", "O", "O", "O", "O", "O", "O", "O", "O", "Al", "Al", "Al", "Al", "O", "O", "O", "O", "Be", "Be", "O", "O", "O", "O", "Be", "Be", "Pd", "Pd", "Pd", "Pd", "Pd", "Pd", "Pd", "Pd", "Pd", "Cu", "Cu", "Cu", "Cu", "Cu", "Cu", "Cu", "Cu", "Cu", "Pd", "Pd", "Pd", "Pd", "Pd", "Pd", "Pd", "Pd", "Pd", "Cu", "Cu", "Cu", "Cu", "Cu", "Cu", "Cu", "Cu", "Cu", "Pd", "Pd", "Pd", "Pd", "Pd", "Pd", "Pd", "Pd", "Pd", "Cu", "Cu", "Cu", "Cu", "Cu", "Cu", "Cu", "Cu", "Cu", "Pd", "Pd", "Pd", "Pd", "Pd", "Pd", "Pd", "Pd", "Pd", "Cu", "Cu", "Cu", "Cu", "Cu", "Cu", "Cu", "Cu", "Cu"], "positions_angstrom": [[-4.685, 1.367, 5.5], [-15.057, 1.367, 5.5], [-4.823, 5.427, 5.797], [-15.195, 5.427, 5.797], [-4.823, 2.772, 5.797], [-15.195, 2.772, 5.797], [-7.535, 1.367, 6.229], [-17.907, 1.367, 6.229], [-9.052, 1.366, 6.188], [-19.424, 1.366, 6.188], [-9.594, 4.098, 6.244], [-19.966, 4.098, 6.244], [-0.918, 4.098, 6.787], [-11.29, 4.098, 6.787], [-5.936, 4.099, 6.508], [-16.309, 4.099, 6.508], [-2.63, 4.099, 6.742], [-13.003, 4.099, 6.742], [-2.621, 1.367, 6.972], [-12.994, 1.367, 6.972], [-7.116, 0.022, 6.949], [-17.489, 0.022, 6.949], [-7.116, 2.711, 6.95], [-17.488, 2.711, 6.95], [-9.011, 5.452, 7.374], [-19.384, 5.452, 7.374], [-9.011, 2.744, 7.374], [-19.384, 2.744, 7.374], [-3.685, 5.45, 7.411], [-14.057, 5.45, 7.411], [-3.685, 2.748, 7.412], [-14.057, 2.748, 7.412], [-0.466, 5.404, 7.964], [-10.838, 5.404, 7.964], [-0.466, 2.792, 7.964], [-10.838, 2.792, 7.964], [-4.872, 4.099, 7.986], [-15.244, 4.099, 7.986], [-4.85, 1.367, 8.235], [-15.222, 1.367, 8.235], [-1.513, 1.366, 8.574], [-11.885, 1.366, 8.574], [-6.643, 1.367, 8.639], [-17.016, 1.367, 8.639], [-8.539, 1.366, 8.664], [-18.912, 1.366, 8.664], [-8.842, 4.098, 8.751], [-19.215, 4.098, 8.751], [-0.083, 4.098, 8.95], [-10.455, 4.098, 8.95], [-2.877, 0.082, 9.176], [-13.25, 0.082, 9.176], [-2.877, 2.651, 9.176], [-13.249, 2.651, 9.176], [-5.576, 4.098, 9.389], [-15.948, 4.098, 9.389], [-3.826, 1.367, 9.554], [-14.198, 1.367, 9.554], [-6.537, 5.368, 9.787], [-16.91, 5.368, 9.787], [-6.537, 2.829, 9.787], [-16.91, 2.829, 9.787], [-9.226, 1.366, 10.092], [-19.598, 1.366, 10.092], [-0.539, 1.366, 10.186], [-10.911, 1.366, 10.186], [-0.815, 4.098, 10.292], [-11.187, 4.098, 10.292], [-2.761, 4.098, 10.375], [-13.133, 4.098, 10.375], [-7.964, 4.098, 10.407], [-18.336, 4.098, 10.407], [-4.586, 4.098, 10.731], [-14.959, 4.098, 10.731], [-4.471, 1.366, 10.99], [-14.843, 1.366, 10.99], [-8.955, 0.085, 11.11], [-19.328, 0.085, 11.11], [-8.955, 2.647, 11.11], [-19.328, 2.647, 11.11], [-0.453, 0.0, 11.482], [-10.825, 0.0, 11.482], [-0.453, 2.732, 11.482], [-10.825, 2.732, 11.482], [-5.639, 0.0, 11.482], [-16.011, 0.0, 11.482], [-5.639, 2.732, 11.482], [-16.011, 2.732, 11.482], [-2.327, 5.372, 11.878], [-12.693, 5.376, 11.879], [-2.324, 2.815, 11.878], [-12.692, 2.819, 11.881], [-6.808, 4.099, 11.96], [-17.173, 4.099, 11.969], [-6.697, 1.368, 12.243], [-17.065, 1.367, 12.231], [-3.309, 1.363, 12.558], [-13.687, 1.365, 12.567], [-8.527, 1.372, 12.585], [-18.897, 1.368, 12.596], [-0.099, 1.365, 12.692], [-10.456, 1.367, 12.703], [-0.374, 4.096, 12.801], [-10.739, 4.101, 12.804], [-2.046, 4.091, 12.875], [-12.422, 4.098, 12.875], [-4.726, 0.095, 13.17], [-15.1, 0.095, 13.178], [-4.725, 2.645, 13.169], [-15.1, 2.641, 13.178], [-7.466, 4.102, 13.38], [-17.85, 4.104, 13.394], [-5.659, 1.374, 13.561], [-16.069, 1.369, 13.563], [-8.428, 5.371, 13.794], [-18.797, 5.383, 13.784], [-8.427, 2.838, 13.797], [-18.798, 2.822, 13.787], [-0.79, 1.351, 14.072], [-11.123, 1.364, 14.103], [-2.433, 1.343, 14.224], [-12.766, 1.358, 14.219], [-2.723, 4.075, 14.312], [-13.074, 4.096, 14.314], [-4.633, 4.108, 14.355], [-15.015, 4.1, 14.362], [-9.802, 4.104, 14.417], [-20.168, 4.092, 14.428], [-6.436, 4.105, 14.662], [-16.826, 4.108, 14.705], [-6.35, 1.38, 14.948], [-16.776, 1.371, 14.943], [-0.456, 0.064, 15.086], [-10.79, 0.07, 15.135], [-0.468, 2.646, 15.088], [-10.806, 2.678, 15.122], [-2.308, -0.032, 15.558], [-12.664, -0.009, 15.56], [-2.319, 2.694, 15.554], [-12.686, 2.718, 15.551], [-7.555, 0.063, 15.456], [-17.975, 0.01, 15.522], [-7.537, 2.704, 15.466], [-17.97, 2.744, 15.526], [-4.174, 5.369, 15.978], [-14.541, 5.404, 15.945], [-4.166, 2.743, 15.989], [-14.539, 2.786, 15.944], [-8.5, 4.11, 16.119], [-19.076, 4.108, 15.988], [-8.626, 1.387, 16.122], [-19.006, 1.377, 16.189], [-5.3, 1.349, 16.504], [-15.67, 1.369, 16.405], [-20.741, 1.366, 16.339], [-10.35, 1.408, 16.423], [-1.812, 1.317, 16.749], [-12.204, 1.353, 16.732], [-2.219, 4.054, 16.801], [-12.597, 4.075, 16.808], [-3.834, 4.047, 16.891], [-14.187, 4.103, 16.903], [-6.523, 0.022, 17.038], [-16.872, 0.062, 17.069], [-6.5, 2.746, 17.091], [-16.835, 2.736, 17.03], [-7.228, 4.123, 17.299], [-16.522, 4.13, 17.534], [-19.748, 7.02, 18.771], [-38.199, 8.336, 19.174], [-21.939, 3.635, 18.82], [-26.493, 5.897, 19.083], [-24.264, 7.704, 19.1], [-28.939, 4.301, 19.298], [-33.485, 6.506, 18.909], [-31.12, 8.028, 18.994], [-35.777, 4.502, 19.175], [-22.148, 6.306, 18.719], [-19.558, 9.799, 18.655], [-24.166, 4.919, 19.16], [-28.842, 6.979, 18.952], [-26.567, 8.643, 19.008], [-31.172, 5.405, 18.98], [-35.865, 7.266, 19.178], [-33.334, 9.277, 18.826], [-38.218, 5.688, 19.057], [-20.785, 8.046, 21.064], [-18.534, 4.386, 21.146], [-23.052, 6.191, 21.172], [-27.73, 7.953, 21.16], [-25.446, 4.181, 21.159], [-30.017, 6.156, 21.152], [-34.552, 8.236, 21.094], [-32.31, 4.401, 21.112], [-36.93, 6.153, 21.215], [-20.782, 5.325, 20.673], [-18.51, 7.055, 21.143], [-23.082, 8.948, 21.126], [-27.683, 5.276, 21.234], [-25.443, 6.915, 21.156], [-30.076, 8.79, 21.237], [-34.506, 5.585, 21.082], [-32.319, 7.12, 21.118], [-36.941, 8.883, 21.234], [-19.649, 6.183, 23.267], [-38.089, 8.005, 23.267], [-21.954, 4.362, 23.267], [-26.564, 6.183, 23.267], [-24.259, 8.005, 23.267], [-28.869, 4.362, 23.267], [-33.479, 6.183, 23.267], [-31.174, 8.005, 23.267], [-35.784, 4.362, 23.267], [-21.954, 7.094, 23.267], [-19.649, 8.915, 23.267], [-24.259, 5.273, 23.267], [-28.869, 7.094, 23.267], [-26.564, 8.915, 23.267], [-31.174, 5.273, 23.267], [-35.784, 7.094, 23.267], [-33.479, 8.915, 23.267], [-38.089, 5.273, 23.267], [-20.801, 8.004, 25.364], [-18.496, 4.362, 25.364], [-23.106, 6.183, 25.364], [-27.716, 8.004, 25.364], [-25.411, 4.362, 25.364], [-30.021, 6.183, 25.364], [-34.631, 8.004, 25.364], [-32.326, 4.362, 25.364], [-36.936, 6.183, 25.364], [-20.801, 5.273, 25.364], [-18.496, 7.094, 25.364], [-23.106, 8.915, 25.364], [-27.716, 5.273, 25.364], [-25.411, 7.094, 25.364], [-30.021, 8.915, 25.364], [-34.631, 5.273, 25.364], [-32.326, 7.094, 25.364], [-36.936, 8.915, 25.364]]}, "structure_relaxed_by_DFT": {"cell_angstrom": [[0.0, 5.464, 0.0], [-20.745, 0.0, 0.0], [0.0, 0.0, 30.864]], "elements": ["Be", "Be", "O", "O", "O", "O", "Be", "Be", "O", "O", "O", "O", "Al", "Al", "Al", "Al", "O", "O", "O", "O", "O", "O", "O", "O", "Al", "Al", "Al", "Al", "Al", "Al", "Al", "Al", "O", "O", "O", "O", "O", "O", "O", "O", "Al", "Al", "Al", "Al", "O", "O", "O", "O", "Be", "Be", "O", "O", "O", "O", "Be", "Be", "Be", "Be", "O", "O", "O", "O", "Be", "Be", "O", "O", "O", "O", "Al", "Al", "Al", "Al", "O", "O", "O", "O", "O", "O", "O", "O", "Al", "Al", "Al", "Al", "Al", "Al", "Al", "Al", "O", "O", "O", "O", "O", "O", "O", "O", "Al", "Al", "Al", "Al", "O", "O", "O", "O", "Be", "Be", "O", "O", "O", "O", "Be", "Be", "Be", "Be", "O", "O", "O", "O", "Be", "Be", "O", "O", "O", "O", "Al", "Al", "Al", "Al", "O", "O", "O", "O", "O", "O", "O", "O", "Al", "Al", "Al", "Al", "Al", "Al", "Al", "Al", "O", "O", "O", "O", "O", "O", "O", "O", "Al", "Al", "Al", "Al", "O", "O", "O", "O", "Be", "Be", "O", "O", "O", "O", "Be", "Be", "Pd", "Pd", "Pd", "Pd", "Pd", "Pd", "Pd", "Pd", "Pd", "Cu", "Cu", "Cu", "Cu", "Cu", "Cu", "Cu", "Cu", "Cu", "Pd", "Pd", "Pd", "Pd", "Pd", "Pd", "Pd", "Pd", "Pd", "Cu", "Cu", "Cu", "Cu", "Cu", "Cu", "Cu", "Cu", "Cu", "Pd", "Pd", "Pd", "Pd", "Pd", "Pd", "Pd", "Pd", "Pd", "Cu", "Cu", "Cu", "Cu", "Cu", "Cu", "Cu", "Cu", "Cu", "Pd", "Pd", "Pd", "Pd", "Pd", "Pd", "Pd", "Pd", "Pd", "Cu", "Cu", "Cu", "Cu", "Cu", "Cu", "Cu", "Cu", "Cu"], "positions_angstrom": [[-4.685, 1.367, 5.5], [-15.057, 1.367, 5.5], [-4.823, 5.427, 5.797], [-15.195, 5.427, 5.797], [-4.823, 2.772, 5.797], [-15.195, 2.772, 5.797], [-7.535, 1.367, 6.229], [-17.907, 1.367, 6.229], [-9.052, 1.366, 6.188], [-19.424, 1.366, 6.188], [-9.594, 4.098, 6.244], [-19.966, 4.098, 6.244], [-0.918, 4.098, 6.787], [-11.29, 4.098, 6.787], [-5.936, 4.099, 6.508], [-16.309, 4.099, 6.508], [-2.63, 4.099, 6.742], [-13.003, 4.099, 6.742], [-2.621, 1.367, 6.972], [-12.994, 1.367, 6.972], [-7.116, 0.022, 6.949], [-17.489, 0.022, 6.949], [-7.116, 2.711, 6.95], [-17.488, 2.711, 6.95], [-9.011, 5.452, 7.374], [-19.384, 5.452, 7.374], [-9.011, 2.744, 7.374], [-19.384, 2.744, 7.374], [-3.685, 5.45, 7.411], [-14.057, 5.45, 7.411], [-3.685, 2.748, 7.412], [-14.057, 2.748, 7.412], [-0.466, 5.404, 7.964], [-10.838, 5.404, 7.964], [-0.466, 2.792, 7.964], [-10.838, 2.792, 7.964], [-4.872, 4.099, 7.986], [-15.244, 4.099, 7.986], [-4.85, 1.367, 8.235], [-15.222, 1.367, 8.235], [-1.513, 1.366, 8.574], [-11.885, 1.366, 8.574], [-6.643, 1.367, 8.639], [-17.016, 1.367, 8.639], [-8.539, 1.366, 8.664], [-18.912, 1.366, 8.664], [-8.842, 4.098, 8.751], [-19.215, 4.098, 8.751], [-0.083, 4.098, 8.95], [-10.455, 4.098, 8.95], [-2.877, 0.082, 9.176], [-13.25, 0.082, 9.176], [-2.877, 2.651, 9.176], [-13.249, 2.651, 9.176], [-5.576, 4.098, 9.389], [-15.948, 4.098, 9.389], [-3.826, 1.367, 9.554], [-14.198, 1.367, 9.554], [-6.537, 5.368, 9.787], [-16.91, 5.368, 9.787], [-6.537, 2.829, 9.787], [-16.91, 2.829, 9.787], [-9.226, 1.366, 10.092], [-19.598, 1.366, 10.092], [-0.539, 1.366, 10.186], [-10.911, 1.366, 10.186], [-0.815, 4.098, 10.292], [-11.187, 4.098, 10.292], [-2.761, 4.098, 10.375], [-13.133, 4.098, 10.375], [-7.964, 4.098, 10.407], [-18.336, 4.098, 10.407], [-4.586, 4.098, 10.731], [-14.959, 4.098, 10.731], [-4.471, 1.366, 10.99], [-14.843, 1.366, 10.99], [-8.955, 0.085, 11.11], [-19.328, 0.085, 11.11], [-8.955, 2.647, 11.11], [-19.328, 2.647, 11.11], [-0.453, 0.0, 11.482], [-10.825, 0.0, 11.482], [-0.453, 2.732, 11.482], [-10.825, 2.732, 11.482], [-5.639, 0.0, 11.482], [-16.011, 0.0, 11.482], [-5.639, 2.732, 11.482], [-16.011, 2.732, 11.482], [-2.325, 5.374, 11.871], [-12.691, 5.377, 11.874], [-2.324, 2.814, 11.87], [-12.69, 2.816, 11.875], [-6.81, 4.1, 11.958], [-17.175, 4.098, 11.966], [-6.699, 1.369, 12.236], [-17.065, 1.366, 12.225], [-3.308, 1.363, 12.553], [-13.685, 1.364, 12.565], [-8.528, 1.374, 12.583], [-18.895, 1.365, 12.594], [-0.099, 1.364, 12.688], [-10.455, 1.368, 12.704], [-0.375, 4.095, 12.795], [-10.739, 4.1, 12.801], [-2.047, 4.092, 12.869], [-12.423, 4.096, 12.871], [-4.727, 0.095, 13.164], [-15.099, 0.092, 13.171], [-4.725, 2.647, 13.162], [-15.099, 2.64, 13.173], [-7.466, 4.105, 13.377], [-17.851, 4.099, 13.389], [-5.659, 1.375, 13.551], [-16.068, 1.365, 13.558], [-8.43, 5.375, 13.787], [-18.801, 5.378, 13.774], [-8.431, 2.843, 13.792], [-18.8, 2.817, 13.776], [-0.788, 1.351, 14.069], [-11.116, 1.364, 14.111], [-2.433, 1.347, 14.213], [-12.762, 1.357, 14.211], [-2.722, 4.082, 14.297], [-13.073, 4.092, 14.306], [-4.63, 4.106, 14.36], [-15.017, 4.1, 14.364], [-9.808, 4.104, 14.42], [-20.172, 4.091, 14.426], [-6.437, 4.11, 14.654], [-16.829, 4.101, 14.693], [-6.358, 1.388, 14.929], [-16.782, 1.361, 14.93], [-0.462, 0.064, 15.074], [-10.79, 0.067, 15.133], [-0.47, 2.646, 15.073], [-10.806, 2.677, 15.124], [-2.309, -0.025, 15.549], [-12.669, -0.01, 15.552], [-2.317, 2.698, 15.542], [-12.689, 2.713, 15.548], [-7.559, 0.073, 15.444], [-17.98, 0.002, 15.516], [-7.541, 2.708, 15.46], [-17.975, 2.733, 15.518], [-4.173, 5.377, 15.958], [-14.549, 5.394, 15.92], [-4.17, 2.758, 15.952], [-14.543, 2.779, 15.931], [-8.495, 4.119, 16.111], [-19.079, 4.099, 15.972], [-8.625, 1.393, 16.119], [-19.014, 1.368, 16.166], [-5.297, 1.36, 16.468], [-15.678, 1.359, 16.391], [-20.745, 1.366, 16.332], [-10.351, 1.406, 16.441], [-1.813, 1.324, 16.733], [-12.213, 1.35, 16.715], [-2.223, 4.06, 16.777], [-12.609, 4.074, 16.798], [-3.833, 4.053, 16.882], [-14.198, 4.095, 16.886], [-6.512, 0.035, 17.014], [-16.877, 0.043, 17.047], [-6.489, 2.756, 17.069], [-16.836, 2.723, 17.003], [-7.217, 4.137, 17.286], [-16.539, 4.112, 17.524], [-19.755, 6.936, 18.724], [-38.197, 8.272, 19.143], [-21.964, 3.712, 18.759], [-26.514, 5.898, 19.052], [-24.298, 7.778, 19.083], [-28.968, 4.313, 19.252], [-33.513, 6.55, 18.872], [-31.132, 8.009, 18.972], [-35.759, 4.484, 19.136], [-22.204, 6.414, 18.73], [-19.539, 9.713, 18.702], [-24.165, 4.982, 19.153], [-28.851, 6.971, 18.914], [-26.615, 8.652, 18.979], [-31.216, 5.398, 18.976], [-35.893, 7.241, 19.164], [-33.298, 9.327, 18.789], [-38.218, 5.634, 19.037], [-20.805, 8.046, 20.981], [-18.538, 4.384, 21.11], [-23.068, 6.214, 21.141], [-27.746, 7.948, 21.109], [-25.462, 4.185, 21.108], [-30.026, 6.177, 21.101], [-34.559, 8.232, 21.035], [-32.319, 4.391, 21.072], [-36.942, 6.143, 21.174], [-20.805, 5.318, 20.668], [-18.529, 7.051, 21.099], [-23.086, 8.98, 21.083], [-27.7, 5.272, 21.184], [-25.461, 6.911, 21.108], [-30.08, 8.818, 21.19], [-34.518, 5.58, 21.033], [-32.338, 7.095, 21.083], [-36.948, 8.878, 21.181], [-19.654, 6.175, 23.2], [-38.094, 7.997, 23.2], [-21.959, 4.354, 23.2], [-26.569, 6.175, 23.2], [-24.264, 7.997, 23.2], [-28.874, 4.354, 23.2], [-33.484, 6.175, 23.2], [-31.179, 7.997, 23.2], [-35.789, 4.354, 23.2], [-21.959, 7.086, 23.2], [-19.654, 8.907, 23.2], [-24.264, 5.265, 23.2], [-28.874, 7.086, 23.2], [-26.569, 8.907, 23.2], [-31.179, 5.265, 23.2], [-35.789, 7.086, 23.2], [-33.484, 8.907, 23.2], [-38.094, 5.265, 23.2], [-20.807, 7.997, 25.298], [-18.502, 4.354, 25.298], [-23.112, 6.175, 25.298], [-27.722, 7.997, 25.298], [-25.417, 4.354, 25.298], [-30.027, 6.175, 25.298], [-34.637, 7.997, 25.298], [-32.332, 4.354, 25.298], [-36.942, 6.175, 25.298], [-20.807, 5.265, 25.298], [-18.502, 7.086, 25.298], [-23.112, 8.907, 25.298], [-27.722, 5.265, 25.298], [-25.417, 7.086, 25.298], [-30.027, 8.907, 25.298], [-34.637, 5.265, 25.298], [-32.332, 7.086, 25.298], [-36.942, 8.907, 25.298]]}, "run_times": ["search of a film's placings with PET-MAD (240 atoms): 358 s on 16 vCPUs (AMD EPYC).", "r²SCAN+rVV10 relaxation of a slab, 5 runs (72 to 240 atoms): 213 to 2,341 s each on 16 vCPUs (AMD EPYC, Intel Xeon).", "r²SCAN+rVV10 levels of a slab (240 atoms): 267 s on 16 vCPUs (AMD EPYC)."]}